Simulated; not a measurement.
{"formula": "Ba2SmInSe5", "space_group": "Cmc2_1", "property": "relaxed structure and ground state", "method": {"name": "RPBE", "program": "our DFT code", "in_general": "The crystal is relaxed with density functional theory in our DFT code, a plane-wave PAW code, using RPBE, a GGA functional, with spin. DFT starts from a learned potential's guess (PET-MAD or PET-OMat) where that lies near the starting structure, and from the starting structure too where the guess goes far. A few collinear magnetic orders are tried wherever a moment survives, and the relaxation keeps the starting symmetry unless such an order lowers it. All this is at 0 K, for perfectly ordered crystals, without zero-point energy, spin–orbit coupling, a Hubbard U or long-range dispersion forces.", "caveats": ["Sm's empty 4f level may really lie below the conduction band, and narrow the gap.", "Holding 4f in the core can leave false steps in formation energy against La and Lu, which keep it in the valence. We haven't measured them in RPBE. A frozen 4f shell overstates the lanthanides' contraction. In our r²SCAN tests against measured cells, insulators' volumes were typically 2% too large with Pr or Nd and 1 to 2% too small with Dy to Tm, against 0.5% too large with Y, La or Lu.", "Our PAW files hold the 4f electrons of Sm in the core, as those of a trivalent ion, so its 4f moments and levels are left out unless a method treats that shell by name."]}, "notes": ["Sm is calculated as trivalent, with its 4f electrons held in the core, so their moment and levels are left out. Its PAW file is pslibrary's, regenerated by Quantum ESPRESSO 7.5's atomic code with an added f projector that was set by agreement with VASP.", "Holding 4f in the core can leave false steps in formation energy against La and Lu, which keep it in the valence. We haven't measured them in RPBE. A frozen 4f shell overstates the lanthanides' contraction. In our r²SCAN tests against measured cells, insulators' volumes were typically 2% too large with Pr or Nd and 1 to 2% too small with Dy to Tm, against 0.5% too large with Y, La or Lu. Sm's empty 4f level may really lie below the conduction band, and narrow the gap."], "structure": {"cell": {"a": 4.382, "b": 19.699, "c": 13.708}, "sites": [["Ba", "4a", 0, 0.1184, 0], ["Ba", "4a", 0, 0.1287, 0.3638], ["Sm", "4a", 0, 0.2108, 0.6592], ["In", "4a", 0, 0.4429, 0.2441], ["Se", "4a", 0, 0.0507, 0.6324], ["Se", "4a", 0, 0.2912, 0.0171], ["Se", "4a", 0, 0.3129, 0.3096], ["Se", "4a", 0, 0.3543, 0.6782], ["Se", "4a", 0, 0.4976, 0.911]], "relaxed_in": "RPBE", "starting_structure": "a measured one from the Crystallography Open Database", "before_relaxation": {"space_group": "Cmc2_1", "cell": {"a": 4.287, "b": 18.805, "c": 13.25}, "sites": [["Ba", "4a", 0, 0.1162, 0], ["Ba", "4a", 0, 0.1312, 0.3675], ["Sm", "4a", 0, 0.2108, 0.6642], ["In", "4a", 0, 0.4486, 0.2447], ["Se", "4a", 0, 0.0481, 0.6324], ["Se", "4a", 0, 0.291, 0.0208], ["Se", "4a", 0, 0.3143, 0.3153], ["Se", "4a", 0, 0.3588, 0.6814], ["Se", "4a", 0, 0.4948, 0.9163]]}}, "values": {"volume_Å3_per_atom": 32.87, "density_g_per_cm3": 5.25, "formation_energy_eV_per_atom": -1.592, "band_gap_eV": 1.26, "least_direct_gap_eV": 1.26, "magnetic_order_without_4f_moments": "none"}, "measured": ["Measured at 153 K: a = 4.287 Å, b = 18.805 Å and c = 13.250 Å (Yin et al., Inorganic Chemistry, 2012; COD 4329520). The relaxed volume is 10.8% larger. In the measured cell, the relaxed fractional coordinates put every atom within 0.12 Å of its measured place."], "notes_on_the_results": {"notes": ["Relaxed Ba₂SmInSe₅: space group Cmc2_1, 18 atoms in the primitive cell, 32.87 Å³ per atom, 5.25 g/cm³", "Neighbours: Ba1 and Ba2 have 8 Se at 3.32 to 3.99 Å [more Se from 4.75 Å]. Sm has 6 Se at 2.84 to 3.17 Å [SmSe₆ octahedron, uneven bonds, angles 85 to 97°]. In has 4 Se (1 at 2.57, 2 at 2.68 and 1 at 2.71 Å) [InSe₄, with angles of 98, 104, 110 and 119°]. Se1 has 2 In at 2.68 Å (110° apart), 1 Sm at 3.17 Å and 2 Ba at 3.79 and 3.99 Å. Se2 has 2 Sm at 2.93 Å (97° apart) and 3 Ba (1 at 3.41 and 2 at 3.42 Å). Se3 has 1 In at 2.71 Å, 2 Sm at 3.04 Å and 3 Ba (2 at 3.67 and 1 at 3.70 Å). Se4 has 1 Sm at 2.84 Å and 4 Ba (2 at 3.32 and 2 at 3.37 Å). Se5 has 1 In at 2.57 Å and 4 Ba (2 at 3.38 and 2 at 3.46 Å). The shortest Sm–In distance is 3.91 Å.", "Formation energy: −1.592 eV per atom, from bcc Ba (space group Im-3m), rhombohedral Sm (space group R-3m), tetragonal In (space group I4/mmm) and trigonal Se (space group P3_121).", "Magnetism: no moments survive from a start with parallel spins. Sm's 4f moment is left out, since its 4f electrons are held in the core.", "Band gap (RPBE): 1.26 eV, direct, at Γ."]}, "run_times": {"this_calculation": ["The learned potential PET-OMat, first guess at the structure, which DFT may not use (18 atoms): 9 s on 4 vCPUs (AMD EPYC).", "Our DFT code, RPBE single point, 2 runs (18 atoms): 1.7 min (80 k-points) and 1.8 min (20 k-points, spin-polarised) on 4 vCPUs (Intel Xeon).", "Our DFT code, RPBE relaxation (18 atoms, 20 k-points, 7 steps): 2.0 min on 4 vCPUs (AMD EPYC).", "Our DFT code, RPBE single point with band energies (18 atoms, 20 k-points, bands at 54 k-points): 72 s on 16 vCPUs (Intel Xeon).", "Our DFT code, RPBE single point with band energies (18 atoms, 20 k-points, bands at 5 k-points): 66 s on 4 vCPUs (Intel Xeon).", "Together these used 46 vCPU-minutes."]}}